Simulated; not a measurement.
{"formula": "ZnSnSi2O6", "space_group": "C2/c", "property": "band gap", "method": {"name": "HSE06, without phonons or spin–orbit coupling, but for the values that name the coupling", "program": "dft", "known_error": "In our tests on crystals other than halides to which it gave 4 to 6 eV, HSE06 missed 14 measured band gaps by 0.4 eV on average, nearly always too narrow, and 28 edges of absorption by as much, either way."}, "notes": ["The change that spin–orbit coupling makes to the gap is from HSE06 made self-consistent with it.", "Coordinates of k are in the reciprocal axes of the conventional cell."], "caution": "The crystal's structure or ground state is in some doubt; see the notes after the results.", "values": {"band_gap_eV": 4.25, "gap_type": "indirect", "valence_top_at": "Γ", "conduction_bottom_at": "zone-boundary point k = (1, 0, 0)", "least_direct_gap_eV": 4.35, "least_direct_gap_at": "zone-boundary point k = (1, 0, 0)", "band_gap_with_spin_orbit_eV": 4.24, "least_direct_gap_with_spin_orbit_eV": 4.33}, "structure": {"cell": {"a": 10.815, "b": 9.629, "c": 5.437, "beta": 110.2}, "sites": [["Zn", "4e", 0, 0.2132, 0.25], ["Sn", "4e", 0, 0.6498, 0.25], ["Si", "8f", 0.2285, 0.0945, 0.7192], ["O", "8f", 0.0905, 0.1812, 0.6179], ["O", "8f", 0.1441, 0.3071, 0.167], ["O", "8f", 0.2277, -0.0084, 0.9586]], "relaxed_in": "r²SCAN", "starting_structure": "a calculated one from the Materials Project"}, "ground_state": {"method": "r²SCAN", "program": "dft", "energy_above_hull_meV_per_atom": 86, "band_gap_eV": 3.61, "band_gap_with_spin_orbit_eV": 3.59, "magnetic_order": "none"}, "notes_on_the_results": {"notes": ["The remaining notes are on the crystal's structure and ground state.", "The crystal's relaxation moved far from the starting structure."]}, "run_times": {"this_property": ["HSE06 single point with band energies, 2 runs (20 atoms): 13 s (18 k-points, bands at 2 k-points) and 18 s (24 k-points, bands at 5 k-points) on 16 vCPUs (AMD EPYC).", "HSE06+SOC single point with band energies (20 atoms, 18 k-points, bands at 2 k-points): 1.7 min on 16 vCPUs (AMD EPYC).", "Together these used 35 vCPU-minutes."]}}